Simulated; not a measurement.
{"formula": "Mo2TeSeS2", "space_group": "P3m1", "property": "band gap", "method": {"name": "HSE06, without phonons or spin–orbit coupling, but for the values that name the coupling", "program": "dft", "known_error": "In our tests HSE06 closed several narrow gaps, of up to 0.3 eV, and an optical one of 0.75 eV. A zero can also be false where the real crystal has a lower symmetry."}, "notes": ["The calculation keeps the crystal's symmetry, so it could miss a gap that needs orbitals or charges to order, or atoms to pair."], "caution": "The crystal's structure or ground state is in some doubt; see the notes after the results.", "values": {"band_gap_eV": 0.0, "band_gap_with_spin_orbit_eV": 0.0}, "structure": {"cell": {"a": 3.289, "c": 26.134}, "sites": [["Mo", "1a", 0, 0, 0], ["Mo", "1a", 0, 0, 0.4768], ["Mo", "1b", "1/3", "2/3", 0.2343], ["Mo", "1b", "1/3", "2/3", 0.743], ["Te", "1a", 0, 0, 0.6704], ["Te", "1a", 0, 0, 0.8157], ["Se", "1b", "1/3", "2/3", 0.4132], ["Se", "1b", "1/3", "2/3", 0.5404], ["S", "1a", 0, 0, 0.1762], ["S", "1a", 0, 0, 0.2925], ["S", "1b", "1/3", "2/3", 0.0581], ["S", "1b", "1/3", "2/3", 0.9418]], "relaxed_in": "r²SCAN+rVV10", "starting_structure": "a calculated one from the Alexandria database"}, "ground_state": {"method": "r²SCAN+rVV10", "program": "dft", "energy_above_hull_meV_per_atom": 56, "band_gap_eV": 0.0, "band_gap_with_spin_orbit_eV": 0.0, "magnetic_order": "none"}, "notes_on_the_results": {"notes": ["The valence and conduction bands overlap, by at least 0.09 eV.", "When HSE06 is made self-consistent with spin–orbit coupling, any gap is still under 0.05 eV.", "The remaining notes are on the crystal's structure and ground state.", "The ground state's bands, in r²SCAN+rVV10, touch or overlap only slightly, and that functional can close a real gap."]}, "run_times": {"this_property": ["HSE06 single point with band energies (12 atoms, 64 k-points, bands at 5 k-points): 64 s on 16 vCPUs (AMD EPYC).", "HSE06 single point (12 atoms, 64 k-points): 45 s on 16 vCPUs (AMD EPYC).", "HSE06+SOC single point with band energies (12 atoms, 64 k-points, bands at 2 k-points): 4.3 min on 32 vCPUs (AMD EPYC).", "Together these used 2.8 vCPU-hours."]}}